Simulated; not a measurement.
{"formula": "Li2CrHf2S6", "space_group": "C2/m", "property": "effective masses", "method": {"name": "r²SCAN without spin–orbit coupling or phonons, as the bare bands' conductivity masses, averaged over each edge's carriers at 300 K", "program": "The DFT code and BoltzTraP2 26.3.1", "known_error": "We have no test on magnets, whose masses depend strongly on the functional."}, "notes": ["A carrier's mass is the harmonic mean over directions.", "The distance to the next band is the least at one k-point, among the states within 0.1 eV of the edge.", "The moments are held in their order, which a real crystal may have lost at 300 K. Another order, even of nearly the same energy, can halve or double a heavy mass.", "The remaining notes are on the crystal's structure and ground state.", "r²SCAN can choose the wrong magnetic order, or give one to a crystal that really has none.", "r²SCAN puts the magnetic metals Cr, Fe and Co too low in energy beside many of their compounds, so this crystal's energy above the hull may be too high."], "caution": "Some of these results are doubtful; see the notes after them.", "values": {"electron_mass_mₑ": 0.92, "electron_masses_by_direction_mₑ": {"along b": 0.54, "at 9° from [101]": 0.96, "at 7° from [10−1]": 2.8}, "electron_density_of_states_mass_mₑ": 1.3, "effective_density_of_conduction_states_at_300_K_per_cm3": 3.6e+19, "distance_to_the_next_conduction_band_of_its_spin_eV": 0.17, "hole_mass_mₑ": 2.4, "hole_masses_by_direction_mₑ": {"along b": 1.4, "at 14° from [10−1]": 3.4, "at 16° from [101]": 4.3}, "hole_density_of_states_mass_mₑ": 2.4, "effective_density_of_valence_states_at_300_K_per_cm3": 9.4e+19, "distance_to_the_next_valence_band_of_its_spin_eV": 1.25}, "structure": {"cell": {"a": 6.255, "b": 10.974, "c": 6.462, "beta": 108.04}, "sites": [["Li", "4g", 0, 0.1663, 0], ["Cr", "2c", 0, 0, 0.5], ["Hf", "4h", 0, 0.3312, 0.5], ["S", "4i", 0.2488, 0, 0.273], ["S", "8j", 0.2491, 0.1704, 0.7392]], "relaxed_in": "r²SCAN", "starting_structure": "a calculated one from the Alexandria database"}, "ground_state": {"method": "r²SCAN", "program": "dft", "energy_above_hull_meV_per_atom": 14, "magnetic_order": "antiferromagnetic"}, "notes_on_the_results": {"notes": ["The gap of these bands, 0.23 eV, is well under HSE06's, 1.20, but HSE06 can overstate the gaps of such compounds, so either may be the nearer.", "The real crystal may be a metal, without these band edges.", "The magnetic cell is twice as large as the crystal's primitive cell. That folds the bands, so the next band can be the same one, brought from another wavevector.", "The remaining notes are on the crystal's structure and ground state.", "Calculated moments can open a gap as narrow as this crystal's in one that is really a metal, as r²SCAN's do in TaSe₂, though a real gap may also be wider."]}, "run_times": {"this_property": ["r²SCAN single point with band energies, 5 runs (22 atoms, 256 k-points, spin-polarised): from 56 s (bands at 44 k-points) to 2.0 min (bands at 320 k-points) on 16 vCPUs (Intel Xeon), summing to 7.8 min.", "BoltzTraP2, band interpolation and Boltzmann transport (22 atoms, 10 bands, 555 irreducible k-points): 5 s on 4 vCPUs (AMD EPYC).", "Together these used 2.1 vCPU-hours."]}}